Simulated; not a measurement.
{"formula": "K2BeSi4O10", "space_group": "P2_1/c", "property": "relaxed structure and formation energy", "method": {"name": "r²SCAN", "program": "dft", "known_error": "On oxides and halides in our tests, it missed measured formation enthalpies by 0.07 eV per atom and volumes by 1% on average. Its competing phases and elements may have used any of our builds. Put on one zero, their energies agreed within 0.13 meV per atom in nine of ten, but about one magnetic run in fifty ended in another state."}, "notes": ["A learned potential took the relaxation's first steps, and DFT finished it. No distortion of lower symmetry was looked for, except any that an order of spins or orbitals brings, so the crystal may be unstable against one.", "The hull is built from a list of measured and predicted phases of these elements, in the same method. Most of those were relaxed by a learned potential and then loosely by DFT, which in a few left the potential's cell as it was.", "A label such as K1 counts that element's sites, in the structure's order.", "The formation energy is relative to bcc K, hcp Be, diamond Si and O₂ molecules.", "Our list of phases has no other structure of this formula, so none was compared.", "The gap in r²SCAN is typically 20 to 30% too narrow, by our tests."], "values": {"formation_energy_eV_per_atom": -2.911, "energy_above_hull_meV_per_atom": 0, "cohesive_energy_eV_per_atom": 6.0, "band_gap_eV": 5.48, "gap_is_direct": true, "least_direct_gap_eV": 5.48, "density_g_per_cm3": 2.56, "volume_Å3_per_atom": 13.73, "magnetic_order": "none", "dimensions_of_bonding": 3, "is_polar": false, "nearest_neighbours_Å": {"Si–O": 1.57, "Be–O": 1.6, "K–O": 2.65}, "neighbours": {"K1": "9 O at 2.65 to 3.41 Å and 2 Be at 3.28 and 3.40 Å [2 more O at 3.53 to 3.59 Å]", "K2": "8 O (7 at 2.68 to 2.93 and 1 at 3.42 Å) and 1 Be at 2.93 Å [1 more O at 3.69 Å]", "Be": "4 O (2 at 1.60, 1 at 1.63 and 1 at 1.67 Å) [BeO₄ tetrahedron, angles 107 to 113°]", "Si1, Si2, Si3 and Si4": "4 O at 1.57 to 1.65 Å [SiO₄ tetrahedron, angles 104 to 115°]", "O1 and O6": "1 Si at 1.57 to 1.58 Å, 1 Be at 1.60 to 1.67 Å and 2 K at 2.68 to 3.12 Å", "O2": "1 Si at 1.58 Å, 1 Be at 1.63 Å and 3 K (1 at 2.80, 1 at 2.93 and 1 at 3.33 Å)", "O3": "1 Si at 1.58 Å, 1 Be at 1.60 Å and 1 K at 2.65 Å", "O4 and O5": "2 Si at 1.64 to 1.65 Å (134 to 137° apart) and 2 K (1 at 2.85 to 2.88 and 1 at 3.32 to 3.42 Å)", "O7": "2 Si at 1.63 and 1.64 Å (145° apart) and 2 K at 3.37 and 3.41 Å", "O8, O9 and O10": "2 Si at 1.64 to 1.65 Å (122 to 136° apart) and 1 K at 2.73 to 2.92 Å"}, "shortest_distances_of_other_pairs_Å": {"Be–Si": 2.84, "Si–Si": 2.88, "K–Si": 3.44, "K–K": 3.55}, "lowest_mixture_of_other_formulas": [{"formula": "K2BeSi3O8", "space_group": "P1", "share_of_atoms": 0.412, "formation_energy_eV_per_atom": -2.868, "structure_is_by_analogy": true}, {"formula": "K2Be2Si6O15", "space_group": "Cmc2_1", "share_of_atoms": 0.368, "formation_energy_eV_per_atom": -2.951, "structure_is_from": "the Materials Project"}, {"formula": "K2Si4O9", "space_group": "P6_3/m", "share_of_atoms": 0.221, "formation_energy_eV_per_atom": -2.862, "structure_is_from": "the Materials Project"}], "energy_above_that_mixture_meV_per_atom": -14}, "structure": {"cell": {"a": 6.963, "b": 9.742, "c": 15.048, "beta": 113.83}, "sites": [["K", "4e", 0.1068, 0.076, 0.3656], ["K", "4e", 0.135, 0.124, 0.0904], ["Be", "4e", 0.1518, 0.6334, 0.6944], ["Si", "4e", 0.2971, 0.0743, 0.8349], ["Si", "4e", 0.3325, 0.7353, 0.0655], ["Si", "4e", 0.3527, 0.7166, 0.3696], ["Si", "4e", 0.439, 0.0477, 0.6705], ["O", "4e", 0.0747, 0.0634, 0.8382], ["O", "4e", 0.1773, 0.6755, 0.5946], ["O", "4e", 0.1816, 0.7346, 0.2625], ["O", "4e", 0.2526, 0.7401, 0.9471], ["O", "4e", 0.2761, 0.0789, 0.7217], ["O", "4e", 0.3276, 0.5144, 0.7565], ["O", "4e", 0.3293, 0.5716, 0.0896], ["O", "4e", 0.4226, 0.2141, 0.8874], ["O", "4e", 0.4374, 0.1865, 0.607], ["O", "4e", 0.4423, 0.5591, 0.3893]], "relaxed_in": "r²SCAN", "before_relaxation": {"source": "a calculated one from the Materials Project", "space_group": "P2_1/c", "cell": {"a": 7.046, "b": 9.876, "c": 15.225, "beta": 113.68}, "sites": [["K", "4e", 0.1075, 0.0782, 0.3669], ["K", "4e", 0.134, 0.1245, 0.0921], ["Be", "4e", 0.1507, 0.6356, 0.6952], ["Si", "4e", 0.2967, 0.074, 0.8338], ["Si", "4e", 0.3338, 0.7346, 0.0667], ["Si", "4e", 0.3521, 0.7164, 0.3699], ["Si", "4e", 0.4415, 0.0485, 0.6706], ["O", "4e", 0.0749, 0.0661, 0.8375], ["O", "4e", 0.1752, 0.6796, 0.5956], ["O", "4e", 0.1795, 0.7345, 0.2638], ["O", "4e", 0.2553, 0.7408, 0.9486], ["O", "4e", 0.2764, 0.0773, 0.7208], ["O", "4e", 0.3254, 0.5167, 0.7564], ["O", "4e", 0.3347, 0.5705, 0.0895], ["O", "4e", 0.4231, 0.2132, 0.8854], ["O", "4e", 0.4376, 0.1878, 0.6075], ["O", "4e", 0.4403, 0.559, 0.3887]]}}, "notes_on_the_results": {"notes": ["Through its 4 O, Be shares corners with 4 Si. Through its 4 O, each Si shares corners with 1 Be and 3 Si (Si–O–Si 122 to 145°). That count leaves out K.", "The relaxed crystal is itself among the listed phases, one from the Materials Project, and the Materials Project or the COD lists a sample in its space group.", "No moments survive from a start with parallel spins.", "The band gap is direct, at Γ. The valence bands are as high at a point near k = (0.43, 0, −0.43), to within 0.01 eV. Here k is in the reciprocal axes of the conventional cell."]}, "run_times": {"relaxation_and_ground_state": ["The learned potential PET-MAD, first guess at the structure, which DFT may not use (68 atoms): 30 s on 4 vCPUs (AMD EPYC).", "r²SCAN single point, 2 runs (68 atoms): 19 s (12 k-points, spin-polarised) and 26 s (48 k-points) on 16 vCPUs (AMD EPYC).", "r²SCAN relaxation (68 atoms, 12 k-points, 6 steps): 21 s on 16 vCPUs (AMD EPYC).", "r²SCAN single point with band energies, 3 runs (68 atoms, 12 k-points): from 13 s (bands at 10 k-points) to 38 s (bands at 46 k-points) on 16 vCPUs, summing to 72 s.", "Together these used 39 vCPU-minutes."]}}